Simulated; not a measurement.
{"material": "amorphous SiO₂/largely crystalline HfO₂ with an oxide layer of 50% Be and 50% V, at 10.9×10¹⁴ cations/cm²", "family": "thinner and thicker dipole layers between amorphous silica and largely crystalline hafnia", "design": {"dopant": "V", "codopant": "Be", "share": 50, "cations": 12}, "added_cations_1e14_per_cm2": {"Be": 5.44, "V": 5.44}, "method": "Learned potentials made this structure. NEP89 quenched the two films, and PET-MAD relaxed them, and then, with every mass set to 25 u, melted the middle of the stack at 5000 K, held it at 3200 K for 4.5 ps, cooled it to 1400 K in 9 ps and then to 100 K, and relaxed it. r²SCAN at 500 eV (PAW, Γ point, dipole correction) then relaxed it for up to 12 steps, towards 0.12 eV/Å. Atoms tagged 0 stayed where the potentials put them, and those tagged 2 moved as one body. The undoped stacks' and crystalline oxides' values were calculated beforehand in the DFT code, with the same PAW files. A threshold shift is the vacuum step of a blank, which is the same stack with a layer of HfO₂, less this stack's. The blank's layer has as many cations as this one. What HSE06 adds to the blank is taken from a blank with eight. No cell was tested for whether bonds still join the silica to the hafnia.", "check_against_measurements": "At this dose the method failed its check. With La, Al and Y, mean shifts from the blank were 0.37 V off, where predicting no shift gives 0.29, though the three came out in the measured order. From the stack with no layer, which wasn't the check's zero, they were 0.20 V off. The measured values were interpolated or scaled from other doses, and the other elements and quantities are unchecked at this one. No measured shift was compared for Be. No measured shift was compared for V.", "limits": "There is no silicon channel, gate metal or fixed charge, and the layer was put at the interface by hand. The potentials have no explicit long-range electrostatics. PET-MAD's energies favour large dipoles more than r²SCAN's do, so it probably exaggerates differences between layers. The slab's free faces can set its gap. The melt's height is fixed by an assumed volume for each oxide, which the added thickness mostly repeats.", "note": "This is one small glass. Its step scatters from glass to glass by 0.6 to 1.2 V, depending on the layer, so only the mean of many is a prediction. A state's shares are as the DFT code divides it among the atoms, and another division would give other shares.", "zero_of_the_shifts": "The blank only adds HfO₂ to HfO₂, which should shift nothing, yet its vacuum step lies 0.41 ± 0.05 V from that of the stack with no layer, for an unknown cause. So the zero of these shifts is unsure by about that much, and those from the blank were mostly more negative than the measured ones. This layer's mean shift is negative from the blank and positive from the stack with no layer, so the calculation doesn't show which way it moves a threshold.", "threshold_shift_of_all_cells_V": {"mean": -0.042, "standard_error": 0.078, "cells": 124, "mean_from_the_stack_with_no_layer": 0.357}, "r2SCAN": {"vacuum_step_hafnia_less_silica_eV": -2.092, "slab_gap_eV": 0.87, "highest_filled_state_shares": {"O": 0.94, "Si": 0.03, "Hf": 0.0, "V": 0.0, "Be": 0.03}, "lowest_empty_state_shares": {"O": 0.27, "Si": 0.0, "Hf": 0.0, "V": 0.72, "Be": 0.0}, "threshold_shift_V": 0.176, "largest_force_left_eV_per_angstrom": 0.071, "dopants": {"Be": {"effective_coordination_number": 3.3, "oxygen_bond_angstrom": 1.6, "share_of_its_oxygens_on_Si": 0.38, "share_of_its_oxygens_on_Hf": 0.31}, "V": {"effective_coordination_number": 3.83, "oxygen_bond_angstrom": 1.719, "share_of_its_oxygens_on_Si": 0.2, "share_of_its_oxygens_on_Hf": 0.3}}, "Si_O_Si_bridges": 43, "oxygens_on_one_Si": 10, "O_O_bonds": 0}, "structure_from_the_learned_potentials": {"cell_angstrom": [10.5, 10.5, 30.0], "elements": "O Si Si Si O O O Si O O O Si Si O Si O Si Si Si O Si O O Si O O O Si Si O O O O O Si O O Si O O Si O O O O Si O O Si O O O O Si O Si O O O Si Si O O Si O O O O O O O O O O O O O O O Hf O O O Hf O O O Hf O O Hf O Hf O O O O Hf O O O Hf O O Hf O O Hf Hf Hf O O O Hf O Hf O O O O O Hf Hf Hf Hf O O O Hf Hf O O Hf O O O Hf Hf Hf O Hf O O O O O V O O O O V Be V O O O O O O O O Be V O V O Be Be Be V O O O Be O O", "tags": "001111000001101110010001101001100011101001111100110101001111100011011110122121111112121212212111211222211221211221212212121221111222122211212221111111111111111111111111111111111", "positions_angstrom": [[3.377, 3.662, 5.925], [4.443, 4.417, 6.908], [7.108, 6.534, 9.07], [5.689, 6.68, 12.772], [9.683, 7.662, 12.0], [1.016, 5.577, 11.48], [4.053, 10.207, 8.373], [3.452, 9.07, 7.37], [10.32, 10.194, 5.738], [0.429, 7.787, 7.021], [9.6, 4.135, 7.236], [4.267, 9.052, 12.38], [4.66, 0.331, 9.727], [0.727, 4.237, 5.281], [5.698, 9.666, 15.126], [4.586, 7.509, 11.939], [1.567, 9.885, 13.691], [1.226, 7.245, 8.37], [0.24, 4.218, 8.355], [1.012, 0.467, 12.628], [5.361, 7.169, 6.853], [0.87, 9.965, 8.193], [9.397, 2.346, 5.247], [8.195, 8.065, 11.422], [0.616, 1.198, 10.147], [4.699, 8.564, 6.466], [8.123, 1.833, 10.414], [9.644, 3.925, 5.649], [10.428, 0.563, 8.868], [2.8, 9.105, 12.989], [9.009, 10.304, 9.2], [4.219, 6.012, 6.786], [7.773, 5.666, 7.88], [6.551, 6.678, 5.861], [0.748, 1.706, 11.687], [5.81, 5.08, 12.544], [10.018, 3.709, 9.72], [0.819, 9.331, 6.693], [2.111, 0.199, 14.978], [2.749, 7.837, 8.208], [1.814, 3.294, 6.127], [8.124, 7.445, 9.919], [4.476, 9.744, 16.117], [5.355, 9.379, 13.558], [1.847, 2.853, 11.713], [2.104, 4.46, 11.771], [6.019, 4.172, 6.516], [0.948, 5.666, 8.466], [7.782, 0.27, 10.14], [6.28, 0.323, 9.535], [9.992, 1.498, 7.615], [8.991, 7.213, 14.56], [1.41, 1.772, 5.717], [4.22, 3.348, 9.914], [2.364, 9.515, 6.242], [7.235, 5.285, 6.371], [5.693, 3.232, 10.616], [3.885, 1.762, 9.844], [0.682, 7.721, 9.805], [9.038, 3.077, 10.872], [6.49, 4.484, 11.203], [4.112, 3.984, 8.433], [5.928, 7.349, 8.381], [10.37, 1.303, 6.033], [6.309, 5.625, 10.105], [9.893, 2.495, 12.104], [1.483, 3.366, 7.725], [7.837, 9.659, 11.362], [4.37, 10.001, 11.088], [8.057, 4.22, 11.436], [3.408, 4.454, 10.797], [8.346, 4.826, 5.254], [4.926, 6.164, 17.21], [3.419, 5.365, 22.935], [10.418, 0.114, 22.932], [8.748, 1.489, 21.072], [6.917, 7.892, 22.745], [6.907, 6.897, 19.056], [5.211, 4.069, 20.815], [3.468, 8.284, 20.635], [5.107, 6.778, 20.979], [7.021, 1.612, 19.211], [10.44, 1.821, 18.936], [10.418, 3.891, 24.321], [0.498, 8.787, 14.09], [8.667, 2.597, 24.692], [8.813, 4.076, 20.566], [1.668, 1.228, 23.215], [1.729, 9.291, 20.842], [5.167, 7.85, 24.7], [3.419, 3.89, 24.318], [1.424, 6.163, 17.417], [5.17, 1.227, 23.215], [8.509, 6.724, 21.066], [10.463, 9.727, 19.171], [8.699, 0.123, 17.234], [3.417, 2.638, 22.731], [8.601, 0.209, 19.308], [5.208, 1.56, 21.081], [1.672, 5.037, 24.752], [3.418, 0.112, 22.929], [8.668, 6.483, 23.232], [1.667, 2.597, 24.685], [5.352, 1.61, 17.34], [1.644, 5.607, 19.464], [8.668, 10.294, 24.749], [10.419, 5.367, 22.939], [6.89, 8.212, 20.61], [10.417, 9.147, 24.327], [1.789, 0.29, 19.258], [3.41, 4.521, 19.125], [5.168, 2.596, 24.687], [10.411, 2.642, 22.734], [8.57, 5.688, 19.259], [5.169, 5.036, 24.75], [10.437, 8.292, 20.654], [10.409, 7.894, 22.746], [8.665, 7.851, 24.707], [1.824, 6.756, 21.094], [6.917, 2.64, 22.732], [3.454, 1.674, 19.228], [8.668, 1.23, 23.217], [6.972, 2.991, 20.585], [5.17, 6.479, 23.228], [6.92, 3.889, 24.32], [8.641, 9.276, 20.83], [5.187, 9.366, 20.938], [5.277, 3.768, 15.468], [5.199, 0.39, 19.409], [3.418, 9.145, 24.324], [6.92, 5.365, 22.937], [1.669, 10.292, 24.746], [10.386, 2.79, 20.698], [5.167, 10.292, 24.746], [1.665, 7.851, 24.699], [8.67, 5.038, 24.753], [5.232, 5.534, 19.345], [3.418, 3.011, 20.62], [6.918, 9.145, 24.326], [1.607, 1.506, 21.052], [1.668, 6.48, 23.229], [6.919, 0.112, 22.932], [3.416, 7.89, 22.743], [10.393, 6.729, 19.396], [7.716, 2.568, 16.267], [0.069, 2.048, 16.383], [6.056, 2.174, 16.004], [5.13, 6.667, 14.335], [2.467, 4.617, 13.378], [10.309, 4.361, 18.143], [7.023, 5.748, 15.691], [8.022, 7.183, 15.864], [10.448, 2.84, 17.758], [9.009, 1.255, 16.016], [0.493, 4.904, 15.48], [6.854, 9.632, 19.076], [6.219, 0.769, 14.998], [9.069, 0.541, 14.606], [2.596, 8.271, 16.474], [3.284, 7.021, 18.923], [1.489, 4.035, 20.686], [6.894, 8.597, 15.681], [2.924, 10.021, 16.254], [5.278, 5.491, 15.633], [6.889, 4.403, 18.975], [2.035, 4.391, 15.033], [3.212, 5.546, 15.734], [9.985, 7.912, 13.519], [0.396, 6.921, 11.034], [10.468, 5.459, 16.925], [2.963, 6.843, 17.102], [9.07, 6.466, 17.116], [3.532, 9.671, 19.104], [2.078, 0.466, 17.274], [1.607, 1.36, 16.045], [2.306, 2.842, 15.573], [7.137, 7.345, 12.447]]}, "structure_after_r2SCAN": {"cell_angstrom": [10.5, 10.5, 30.0], "elements": "O Si Si Si O O O Si O O O Si Si O Si O Si Si Si O Si O O Si O O O Si Si O O O O O Si O O Si O O Si O O O O Si O O Si O O O O Si O Si O O O Si Si O O Si O O O O O O O O O O O O O O O Hf O O O Hf O O O Hf O O Hf O Hf O O O O Hf O O O Hf O O Hf O O Hf Hf Hf O O O Hf O Hf O O O O O Hf Hf Hf Hf O O O Hf Hf O O Hf O O O Hf Hf Hf O Hf O O O O O V O O O O V Be V O O O O O O O O Be V O V O Be Be Be V O O O Be O O", "tags": "001111000001101110010001101001100011101001111100110101001111100011011110122121111112121212212111211222211221211221212212121221111222122211212221111111111111111111111111111111111", "positions_angstrom": [[3.377, 3.662, 5.925], [4.443, 4.417, 6.908], [7.135, 6.563, 9.059], [5.829, 6.786, 12.787], [9.776, 7.831, 11.978], [1.022, 5.678, 11.548], [4.053, 10.207, 8.373], [3.452, 9.07, 7.37], [10.32, 10.194, 5.738], [0.429, 7.787, 7.021], [9.6, 4.135, 7.236], [4.452, 9.243, 12.478], [4.662, 0.358, 9.71], [0.727, 4.237, 5.281], [5.955, 10.032, 15.074], [4.686, 7.668, 12.088], [1.724, 10.103, 13.779], [1.226, 7.245, 8.37], [0.24, 4.218, 8.355], [1.169, 0.524, 12.575], [5.361, 7.169, 6.853], [0.87, 9.965, 8.193], [9.397, 2.346, 5.247], [8.276, 8.143, 11.373], [0.646, 1.254, 10.126], [4.699, 8.564, 6.466], [8.086, 1.879, 10.347], [9.644, 3.925, 5.649], [10.428, 0.563, 8.868], [3.08, 9.385, 13.262], [9.018, 10.314, 9.213], [4.219, 6.012, 6.786], [7.773, 5.666, 7.88], [6.551, 6.678, 5.861], [0.768, 1.76, 11.676], [5.827, 5.184, 12.567], [10.014, 3.746, 9.741], [0.819, 9.331, 6.693], [2.142, 0.526, 15.053], [2.749, 7.837, 8.208], [1.814, 3.294, 6.127], [8.171, 7.488, 9.888], [4.685, 10.21, 15.982], [5.66, 9.637, 13.52], [1.77, 2.986, 11.886], [2.122, 4.571, 11.82], [6.019, 4.172, 6.516], [0.948, 5.666, 8.466], [7.77, 0.312, 10.105], [6.277, 0.347, 9.492], [9.992, 1.498, 7.615], [9.094, 7.528, 14.535], [1.41, 1.772, 5.717], [4.205, 3.376, 9.917], [2.364, 9.515, 6.242], [7.235, 5.285, 6.371], [5.652, 3.298, 10.676], [3.886, 1.788, 9.852], [0.688, 7.752, 9.791], [9.018, 3.085, 10.861], [6.49, 4.535, 11.235], [4.112, 3.984, 8.433], [5.928, 7.349, 8.381], [10.37, 1.303, 6.033], [6.366, 5.675, 10.135], [9.847, 2.427, 12.076], [1.483, 3.366, 7.725], [7.837, 9.716, 11.34], [4.42, 10.076, 11.11], [8.041, 4.202, 11.492], [3.348, 4.471, 10.763], [8.346, 4.826, 5.254], [5.237, 6.625, 17.317], [3.856, 6.019, 23.039], [10.855, 0.768, 23.036], [9.174, 2.112, 21.178], [7.354, 8.546, 22.848], [7.329, 7.493, 19.146], [5.64, 4.687, 20.928], [3.9, 8.91, 20.729], [5.525, 7.408, 21.068], [7.452, 2.231, 19.299], [10.838, 2.413, 19.034], [10.856, 4.545, 24.424], [0.696, 8.928, 14.093], [9.104, 3.251, 24.796], [9.251, 4.692, 20.669], [2.105, 1.882, 23.318], [2.165, 9.927, 20.925], [5.604, 8.504, 24.804], [3.856, 4.543, 24.421], [1.807, 6.57, 17.516], [5.607, 1.88, 23.318], [8.958, 7.353, 21.154], [10.891, 10.322, 19.269], [9.084, 0.602, 17.354], [3.854, 3.292, 22.835], [9.037, 0.81, 19.43], [5.631, 2.194, 21.175], [2.109, 5.691, 24.855], [3.855, 0.765, 23.032], [9.105, 7.137, 23.336], [2.104, 3.251, 24.789], [5.814, 1.847, 17.379], [2.075, 6.237, 19.607], [9.106, 10.948, 24.852], [10.856, 6.021, 23.043], [7.326, 8.818, 20.708], [10.854, 9.8, 24.431], [2.234, 0.887, 19.324], [3.831, 5.139, 19.267], [5.605, 3.25, 24.79], [10.848, 3.296, 22.837], [8.996, 6.272, 19.348], [5.606, 5.69, 24.854], [10.867, 8.898, 20.743], [10.846, 8.548, 22.849], [9.102, 8.505, 24.81], [2.248, 7.41, 21.202], [7.354, 3.294, 22.836], [3.893, 2.292, 19.29], [9.105, 1.884, 23.321], [7.404, 3.603, 20.686], [5.607, 7.132, 23.332], [7.357, 4.543, 24.424], [9.08, 9.895, 20.946], [5.617, 9.987, 21.049], [5.597, 4.103, 15.622], [5.641, 0.984, 19.522], [3.855, 9.799, 24.427], [7.357, 6.019, 23.04], [2.106, 10.946, 24.849], [10.813, 3.393, 20.8], [5.604, 10.946, 24.85], [2.102, 8.504, 24.802], [9.107, 5.692, 24.856], [5.668, 6.126, 19.464], [3.842, 3.61, 20.711], [7.355, 9.798, 24.43], [2.054, 2.141, 21.134], [2.105, 7.134, 23.332], [7.356, 0.766, 23.036], [3.853, 8.544, 22.847], [10.822, 7.324, 19.465], [8.033, 2.932, 16.202], [0.381, 2.548, 16.478], [6.4, 2.47, 16.01], [5.484, 6.87, 14.405], [2.67, 4.88, 13.365], [10.51, 4.898, 18.158], [7.325, 6.098, 15.947], [8.271, 7.594, 15.931], [10.738, 3.387, 17.827], [9.386, 1.667, 16.087], [0.856, 5.349, 15.556], [7.292, 10.234, 19.201], [6.548, 1.11, 14.941], [9.527, 0.874, 14.726], [2.927, 8.67, 16.5], [3.64, 7.639, 18.977], [1.889, 4.662, 20.783], [7.12, 8.99, 15.738], [3.164, 10.462, 16.25], [5.59, 5.82, 15.778], [7.312, 5.0, 19.09], [2.363, 4.782, 15.061], [3.559, 5.907, 15.81], [10.138, 8.132, 13.473], [0.435, 7.005, 11.045], [10.828, 5.951, 16.981], [3.333, 7.285, 17.188], [9.441, 7.062, 17.13], [3.979, 10.269, 19.188], [2.461, 0.964, 17.324], [1.872, 1.796, 16.097], [2.62, 3.23, 15.597], [7.275, 7.381, 12.412]]}, "run_times": ["melt and quench of 2 cells with the learned potential PET-MAD, 64 runs (177 atoms): 2,160 to 5,797 s each on 4 vCPUs (AMD EPYC, Intel Xeon).", "r²SCAN relaxation, 128 runs (177 atoms): 133 to 955 s each on 16 vCPUs (AMD EPYC, Intel Xeon).", "HSE06 single point, 4 runs (177 atoms): 702 to 1,275 s each on 16 vCPUs (AMD EPYC, Intel Xeon)."]}